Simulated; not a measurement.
{"formula": "Co13Ir2", "space_group": "P-1", "property": "surface energy and work function", "of": {"face": "(1 1 -2)", "termination": "Co13Ir2, with Co13Ir2 at 2.07 Å beneath it as cut"}, "method": {"name": "r²SCAN on a slab", "program": "dft", "known_error": "In our r²SCAN tests on four faces of Fe and Ni, work functions were 0.25 to 1.0 eV too low, and Fe's mean surface energy matched measurement; other magnets' are untested."}, "notes": ["The slab was started in the crystal's magnetic order, and no other was tried at the face.", "The surface stress is rough: in our test on one face of a metal, it went from 0.8 to 1.9 N/m with the mesh and the thickness.", "The moments are sizes, for each element's outermost atoms, however deep those lie. Each is within a sphere whose radius is about 0.4 of its atom's shortest bond, so a change in that bond at the face changes the value by that alone.", "The cut breaks 39.6 Co–Co (2.45 to 2.64 Å) and 14.4 Co–Ir (2.54 to 2.60 Å) bonds per nm², for the two new faces together.", "The slab is bare and stoichiometric. A learned potential (PET-OMat) chose its cut and starting positions, from which r²SCAN relaxed it. A reconstruction may have been missed, and no other thickness was tried.", "The values leave out spin–orbit coupling.", "The remaining notes are on the crystal's structure and ground state.", "r²SCAN puts the magnetic metals Cr, Fe and Co too low in energy beside many of their compounds, so one that has been made can seem unstable, most of all where that element is among its competing phases.", "The magnetic orders were compared without spin–orbit coupling, which is strong on Ir, and can change which is lowest.", "r²SCAN can give a metal moments that are too large, or that the real one lacks, and can choose the wrong order."], "values": {"surface_energy_J_per_m2": 2.28, "work_function_eV": 5.11, "tensile_surface_stress_averaged_over_directions_N_per_m": 3.2, "outer_atoms_move_out_from_slab_middle_A": {"Co": -0.07, "Ir": -0.02}, "moment_within_spheres_of_topmost_atoms_μB": {"Co": 2.05, "Ir": 0.74}, "their_moment_within_spheres_in_the_crystal_μB": {"Co": 2.0, "Ir": 0.78}}, "structure": {"cell": {"a": 4.383, "b": 5.679, "c": 7.57, "alpha": 72.52, "beta": 73.49, "gamma": 82.7}, "sites": [["Co", "1a", 0, 0, 0], ["Co", "2i", 0.0691, 0.3967, 0.7422], ["Co", "2i", 0.2016, 0.2054, 0.1926], ["Co", "2i", 0.2675, 0.6003, 0.9352], ["Co", "2i", 0.3328, 0.9974, 0.6749], ["Co", "2i", 0.4054, 0.4002, 0.3922], ["Co", "2i", 0.4683, 0.8003, 0.1278], ["Ir", "2i", 0.1371, 0.7946, 0.4647]], "relaxed_in": "r²SCAN", "starting_structure": "a calculated one from the Alexandria database", "slab": {"atoms": 75, "thickness_A": 10.3, "surface_cell": {"a": 6.72, "b": 12.64, "gamma": 78.8}}}, "ground_state": {"method": "r²SCAN", "program": "dft", "energy_above_hull_meV_per_atom": 21, "magnetic_order": "ferromagnetic"}, "run_times": {"this_property": ["The learned potential PET-OMat, first guess at the structure, which DFT may not use (15 atoms): 8 s on 4 vCPUs (Intel Xeon).", "The learned potential PET-OMat, screening and relaxations of candidate slabs, 3 runs (at most 96 atoms): from 30 s (1 face) to 3.8 min (19 faces) on 16 vCPUs (Intel Xeon), summing to 5.0 min.", "r²SCAN relaxation in a fixed cell, 3 runs (75 atoms, spin-polarised, cell with vacuum): from 3.4 min (18 k-points, 4 steps) to 9.0 min (20 k-points, 4 steps) on 16 vCPUs, summing to 16 min.", "r²SCAN single point, 6 runs (spin-polarised): from 90 s (15 atoms, 1,280 k-points) to 13 min (75 atoms, 40 k-points, cell with vacuum) on 16 vCPUs, summing to 38 min.", "Together these used 16 vCPU-hours.", "These runs were for 3 cuts of its faces together."]}}